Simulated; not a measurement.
{"formula": "WMoSe4", "space_group": "P-6m2", "property": "point defect", "of": {"defect": "W on Mo's site"}, "method": {"name": "DD-RSH-CAM supercell at one k-point, with the atoms held where r²SCAN+rVV10 left them after a search in PBEsol, and corrected for its size", "program": "VASP 6.6.1, with our DFT code for the band gap and the permittivities, and pydefect 0.10.1 for the correction", "known_error": "This sort of defect wasn't checked systematically, but donors' levels deeper than 0.1 eV were 0.4 eV from measured ones on average, and anion vacancies' 0.2 eV."}, "notes": ["Charges from +2 to −2 were calculated, in a supercell of 54 atoms whose images lie 9.9 Å apart. There, at one mean-value k-point, away from Γ, VASP relaxed 13 defect structures with PBEsol, and then, with r²SCAN+rVV10, the best at each charge that the defect held. A relaxation stops, often at its first step in the second functional, once it is predicted to gain under 4 meV more in the first or 8 meV in the second, and that gain is counted. One that runs out of steps may have up to 50 meV left. The size correction (after Kumagai and Oba) uses a static permittivity of 6.6 to 15.5 by axis.", "Where W has a partly filled d or f shell, its levels are less sure, since its structures and spins are r²SCAN's, and a hybrid too can misplace such a shell.", "An electron that might trap itself beside it wasn't sought. Only the nearest neighbours are listed, so longer bonds may be left out."], "caution": "The crystal's structure or ground state is in some doubt; see the notes after the results.", "structure": {"cell": {"a": 3.302, "c": 13.122}, "sites": [["W", "1a", 0, 0, 0], ["Mo", "1d", "1/3", "2/3", 0.5], ["Se", "2g", 0, 0, 0.3736], ["Se", "2h", "1/3", "2/3", 0.1269]], "relaxed_in": "r²SCAN+rVV10", "starting_structure": "a calculated one from the Alexandria database"}, "values": {"host_band_gap_eV": 1.4, "stable_charges": [0], "transition_levels": []}, "ground_state": {"method": "r²SCAN+rVV10", "program": "our DFT code", "energy_above_hull_meV_per_atom": 1, "magnetic_order": "none"}, "notes_on_the_results": {"notes": ["VASP then ran DD-RSH-CAM on one of the defect's structures and on the perfect cell, with the atoms held. Those are the states that were stable in r²SCAN or might become so, and the hybrid hasn't tested any other charge. The valence-band top is the perfect cell's highest level, moved by r²SCAN's step from its k-point to the true top, and the gap of 1.4 eV is DD-RSH-CAM's by our DFT code. These values leave out spin–orbit coupling, which narrows the ground state's gap by 0.06 eV. DD-RSH-CAM's share of exact exchange falls from 100% at short range to 8% at long range, which is the inverse of the crystal's electronic permittivity, and is half way between at 0.4 Å. Where a band edge is made of d levels whose shell isn't full, DD-RSH-CAM's gap can be far too wide: by 1 to 3 eV in the monoxides from MnO to NiO (Liu et al., 2020, J. Phys.: Condens. Matter 32, 015502). In our tests it is 0.7 eV too wide in TiO₂, whose shell is empty, and in LiCoO₂, whose cobalt has no moment, it is 6.5 eV where HSE06 gives 4.2.", "The defect is neutral at every Fermi level, with no level found in the gap. No positive state was found to be stable in the gap. No negative state was found to be stable in the gap.", "Counting from the valence-band top, the study from r²SCAN+rVV10's energies, in HSE06's gap of 1.4 eV, has no level in the gap.", "At a charge of 0, it has 6 Se at 2.53 Å, where Mo had 6 Se at 2.53 Å.", "The remaining notes are on the crystal's structure and ground state.", "At its size, the gap in r²SCAN+rVV10 is typically 20 to 40% too narrow, by our tests, and can be under half the real one."]}, "run_times": {"this_property": ["Our DFT code, r²SCAN DFPT permittivity and Born charges with their ground state (6 atoms, 300 k-points, further k-points of its own for the field's response): 19 s on 16 vCPUs (AMD EPYC).", "Our DFT code, RPA@r²SCAN dielectric matrix at one q-point with its ground state (6 atoms, 9 k-points, 1,112 empty bands, 150 eV screening cutoff): 36 s on 16 vCPUs (AMD EPYC).", "Our DFT code, DD-RSH-CAM single point (6 atoms, 128 k-points): 25 s on 16 vCPUs (AMD EPYC).", "Our DFT code, DD-RSH-CAM's screened stand-in single point with band energies (6 atoms, 128 k-points, bands at 2 k-points): 67 s on 16 vCPUs (AMD EPYC).", "Our DFT code, r²SCAN single point, 2 runs (6 atoms): 7 s (98 k-points) and 10 s (363 k-points) on 4 vCPUs (AMD EPYC).", "Our DFT code, r²SCAN single point with band energies, 3 runs (6 atoms): from 7 s (98 k-points, bands at 70 k-points) to 16 s (98 k-points, bands at 18 k-points) on 4 vCPUs, summing to 30 s.", "Our DFT code, HSE06 single point with band energies (6 atoms, 128 k-points, bands at 2 k-points): 35 s on 16 vCPUs (AMD EPYC).", "Our DFT code, r²SCAN DFPT Γ-point phonons, permittivity and Born charges with their ground state (6 atoms, 300 k-points, further k-points of its own for the field's response): 34 s on 16 vCPUs (AMD EPYC).", "pydefect, finite-size charge corrections, 12 runs: 2 to 3 s each on 4 vCPUs (AMD EPYC), summing to 29 s.", "Its runs, timed or not, include those on the perfect crystal, and the semilocal search for the defect's structures."]}}